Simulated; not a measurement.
{"formula": "SrIrGaAl3", "space_group": "Pmma", "property": "relaxed structure and formation energy", "method": {"name": "r²SCAN", "program": "dft", "known_error": "On alloys and other crystals with few anions or none in our tests, it missed measured formation enthalpies by 0.05 eV per atom and volumes by 1.5% on average. Its competing phases and elements may have used any of our builds. Put on one zero, their energies agreed within 0.13 meV per atom in nine of ten, but about one magnetic run in fifty ended in another state."}, "notes": ["A learned potential took the relaxation's first steps, and DFT finished it. No distortion of lower symmetry was looked for, except any that an order of spins or orbitals brings, so the crystal may be unstable against one.", "The values with spin–orbit coupling rest on a further run, with no atom moved. All the others leave it out.", "The hull is built from a list of measured and predicted phases of these elements, in the same method. Most of those were relaxed by a learned potential and then loosely by DFT, which in a few left the potential's cell as it was.", "In our tests the cohesive energies of 22 transition metals missed by 0.4 eV per atom on average, and a compound carries its elements' errors in proportion.", "The states at the Fermi level are averaged over about 0.1 eV.", "A label such as Al1 counts that element's sites, in the structure's order.", "The formation energy is relative to fcc Sr (ferromagnetic in r²SCAN, unlike the real metal; the moments lower that metal by about 8 meV per Sr atom), fcc Ir, α-Ga and fcc Al.", "Our list of phases has no other structure of this formula, so none was compared."], "structure": {"cell": {"a": 7.839, "b": 4.126, "c": 7.313}, "sites": [["Sr", "2e", 0.25, 0, 0.3897], ["Ir", "2e", 0.25, 0, 0.8167], ["Ga", "2f", 0.25, 0.5, 0.0634], ["Al", "2a", 0, 0, 0], ["Al", "4j", 0.0728, 0.5, 0.7201]], "relaxed_in": "r²SCAN", "before_relaxation": {"source": "a calculated one from the Open Quantum Materials Database", "space_group": "Pmma", "cell": {"a": 7.858, "b": 4.148, "c": 7.29}, "sites": [["Sr", "2e", 0.25, 0, 0.3838], ["Ir", "2e", 0.25, 0, 0.812], ["Ga", "2f", 0.25, 0.5, 0.06], ["Al", "2a", 0, 0, 0], ["Al", "4j", 0.0718, 0.5, 0.7091]]}}, "values": {"formation_energy_eV_per_atom": -0.618, "energy_above_hull_meV_per_atom": 86, "cohesive_energy_eV_per_atom": 4.37, "band_gap_eV": 0.0, "states_at_fermi_level_per_eV_per_atom": 0.27, "unenhanced_sommerfeld_coefficient_mJ_per_K2_per_mol_of_atoms": 0.64, "density_g_per_cm3": 6.04, "volume_Å3_per_atom": 19.71, "magnetic_order": "none", "formation_energy_with_spin_orbit_eV_per_atom": -0.613, "band_gap_with_spin_orbit_eV": 0.0, "states_at_fermi_level_with_spin_orbit_per_eV_per_atom": 0.27, "dimensions_of_bonding": 3, "is_polar": false, "nearest_neighbours_Å": {"Ir–Al": 2.37, "Ir–Ga": 2.74, "Sr–Ir": 3.12}, "neighbours": {"Sr": "1 Ir at 3.12 Å, 2 Ga at 3.15 Å and 10 Al (4 at 3.36, 2 at 3.46 and 4 at 3.47 Å)", "Ir": "6 Al (2 at 2.37 and 4 at 2.59 Å), 2 Ga at 2.74 Å and 1 Sr at 3.12 Å", "Ga": "2 Ir at 2.74 Å, 8 Al (2 at 2.87, 4 at 2.88 and 2 at 2.98 Å) and 2 Sr at 3.15 Å [distorted cuboctahedron]", "Al1": "2 Ir at 2.37 Å (180° apart), 4 Ga at 2.88 Å, 4 Al at 2.96 Å and 2 Sr at 3.46 Å", "Al2": "2 Ir at 2.59 Å, 3 Al (1 at 2.78 and 2 at 2.96 Å), 2 Ga at 2.87 and 2.98 Å and 4 Sr (2 at 3.36 and 2 at 3.47 Å) [1 more Al at 3.42 Å]"}, "lowest_mixture_of_other_formulas": [{"formula": "Sr2Ir3Al9", "space_group": "Cmcm", "share_of_atoms": 0.583, "formation_energy_eV_per_atom": -0.737, "structure_is_by_analogy": true}, {"formula": "SrGa2", "space_group": "P6/mmm", "share_of_atoms": 0.25, "formation_energy_eV_per_atom": -0.602, "structure_is_from": "the Materials Project"}, {"formula": "IrAl3", "space_group": "P6_3/mmc", "share_of_atoms": 0.167, "formation_energy_eV_per_atom": -0.742, "structure_is_from": "the Materials Project"}], "energy_above_that_mixture_meV_per_atom": 86}, "notes_on_the_results": {"notes": ["No moments survive from a start with parallel spins."]}, "run_times": {"relaxation_and_ground_state": ["The learned potential PET-MAD, first guess at the structure, which DFT may not use (12 atoms): 15 s on 4 vCPUs (AMD EPYC).", "r²SCAN single point, 4 runs (12 atoms): from 15 s (54 k-points, spin-polarised) to 38 s (360 k-points) on 4 vCPUs (Intel Xeon), summing to 1.8 min.", "r²SCAN relaxation, 2 runs (12 atoms): 15 s (168 k-points, 6 steps) and 16 s (360 k-points, 4 steps) on 16 vCPUs (Intel Xeon).", "r²SCAN single point with band energies (12 atoms, 192 k-points, bands at 184 k-points): 12 s on 16 vCPUs (Intel Xeon).", "r²SCAN single point with density of states (12 atoms, 108 k-points, 864-point k-mesh for the density of states): 32 s on 16 vCPUs (Intel Xeon).", "r²SCAN+SOC single point with density of states (12 atoms, 108 k-points, 864-point k-mesh for the density of states): 52 s on 16 vCPUs (Intel Xeon).", "Together these used 42 vCPU-minutes."]}}